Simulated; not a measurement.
{"formula": "Mg3ZnO4", "space_group": "P-43m", "property": "lattice thermal conductivity", "of": {"temperature_K": 600}, "method": {"name": "the phonons' Boltzmann equation with three-phonon, four-phonon and isotope scattering, and wave-like tunnelling between branches, on forces from r²SCAN", "program": "The DFT code, phono3py 4.13 and FourPhonon 1.3, with our own scripts for the force constants", "known_error": "In our test of r²SCAN near 300 K on 44 crystals that are bonded in three dimensions, it lay typically 13% above single crystals' measured values and 50% above polycrystals', and one in ten was off by a factor of 2."}, "notes": ["Mg and Zn are ordered here on sites with like surroundings, over which a real sample may mix them at random. The conductivity is the ordered model's. Scattering by disorder is left out, so the disordered alloy's may be several times lower, above all where it mixes unlike masses.", "The conductivity is a mean over directions, for the perfect lattice as it is at 0 K, whether or not that survives to this temperature.", "The force constants were fitted to the forces in 78 randomly displaced supercells, with Born charges found by perturbation theory with r²SCAN.", "The strongest bonds set the cubic forces' share, which says little of a loosely held atom.", "The carriers' medians are weighted by the heat that each mode carries, and that of the free path needn't be the product of the other two. These medians follow whichever modes still carry the heat, so more scattering can raise them.", "Branches are counted from the lowest at each wavevector.", "The phonons' mesh has 1,331 wavevectors, and a listed mode's share of the heat is that of all its equivalent wavevectors together. The modes nearest Γ also stand for the longer waves that the mesh misses, so their shares, and those of the lowest frequencies, depend on the mesh.", "Tunnelling between branches is in the conductivity, and is left out of the shares of the heat and of the medians.", "The grains' walls are taken to scatter every phonon.", "Wavevectors q are in the reciprocal axes of the conventional cell.", "The remaining notes are on the crystal's structure and ground state.", "The gap in r²SCAN is typically 20 to 30% too narrow, by our tests."], "caution": "The crystal's structure or ground state is in some doubt; see the notes after the results.", "structure": {"cell": {"a": 4.557}, "sites": [["Mg", "3c", 0, 0.5, 0.5], ["Zn", "1a", 0, 0, 0], ["O", "4e", 0.2518, 0.2518, 0.2518]], "relaxed_in": "r²SCAN", "starting_structure": "a calculated one from the Alexandria database"}, "values": {"conductivity_W_per_m_K": 19, "isotopically_pure_conductivity_W_per_m_K": 20, "conductivity_in_100_nm_grains_W_per_m_K": 13, "frequency_below_which_heat_is_carried_in_100_nm_grains_cm-1": {"50%": 146, "90%": 310}, "percent_of_heat_by_the_lowest_three_branches_in_100_nm_grains": 52, "lattice_thermal_diffusivity_mm2_per_s": 5.8, "isochoric_heat_capacity_MJ_per_m3_K": 3.23, "heat_carriers": {"median_free_path_nm": 24, "median_speed_km_per_s": 4.3, "median_lifetime_ps": 6.2, "percent_of_heat_capacity_that_carries_half_the_heat": 2.8}, "frequency_below_which_heat_is_carried_cm-1": {"50%": 107, "90%": 281}, "percent_of_heat_by_frequency_cm-1": {"0 to 50": 16, "50 to 100": 28, "100 to 150": 18, "150 to 200": 10, "200 to 250": 12, "250 to 300": 7, "300 to 350": 3, "350 to 400": 1, "over 400": 4}, "percent_of_heat_by_branch": {"1": 25, "2": 22, "3": 17, "4": 2, "5": 4, "6": 7, "7 to 24": 24}, "modes_that_carry_the_most_heat": [{"branch": 3, "at": "q = (1/11, 1/11, 0)", "equivalent_wavevectors": 12, "frequency_cm-1": 72, "speed_km_per_s": 7.3, "lifetime_ps": 22, "percent_of_heat": 4.2}, {"branch": 1, "at": "q = (1/11, 0, 0)", "equivalent_wavevectors": 6, "frequency_cm-1": 32, "speed_km_per_s": 4.7, "lifetime_ps": 90, "percent_of_heat": 4.0}, {"branch": 2, "at": "q = (1/11, 0, 0)", "equivalent_wavevectors": 6, "frequency_cm-1": 32, "speed_km_per_s": 4.7, "lifetime_ps": 90, "percent_of_heat": 4.0}, {"branch": 3, "at": "q = (1/11, 0, 0)", "equivalent_wavevectors": 6, "frequency_cm-1": 44, "speed_km_per_s": 6.6, "lifetime_ps": 44, "percent_of_heat": 3.8}, {"branch": 1, "at": "q = (2/11, 1/11, 0)", "equivalent_wavevectors": 24, "frequency_cm-1": 48, "speed_km_per_s": 5.1, "lifetime_ps": 18, "percent_of_heat": 2.6}, {"branch": 3, "at": "q = (2/11, 1/11, 0)", "equivalent_wavevectors": 24, "frequency_cm-1": 107, "speed_km_per_s": 6.4, "lifetime_ps": 11, "percent_of_heat": 2.4}, {"branch": 2, "at": "q = (1/11, 1/11, 0)", "equivalent_wavevectors": 12, "frequency_cm-1": 50, "speed_km_per_s": 5.1, "lifetime_ps": 24, "percent_of_heat": 2.2}, {"branch": 2, "at": "q = (3/11, 2/11, 1/11)", "equivalent_wavevectors": 48, "frequency_cm-1": 103, "speed_km_per_s": 4.7, "lifetime_ps": 7.9, "percent_of_heat": 1.7}], "heat_capacity_weighted_anharmonic_linewidth_percent_of_frequency": 1.5, "cubic_forces_at_classical_thermal_displacements_percent_of_harmonic": 26, "four_phonon_percent_of_heat_carrying_phonons_scattering": 9, "tunnelling_percent_of_conductivity": 4}, "ground_state": {"method": "r²SCAN", "program": "dft", "energy_above_hull_meV_per_atom": 107, "magnetic_order": "none"}, "notes_on_the_results": {"notes": ["The conductivity would be 11% higher without four-phonon scattering, and 4% lower in the relaxation-time approximation.", "Our own correction for the longest sound waves, which phono3py's mesh samples poorly, gives 8% of the conductivity.", "Tunnelling isn't calculated again for the mean values without four-phonon scattering, with one isotope of each element and in grains, but is held at 0.66 W/(m K).", "By the fitted force constants, the lowest optical mode at Γ is 186 cm⁻¹, with 53% of its kinetic energy on Zn, 28% on Mg and 18% on O; and the lowest mode of the waves that double the cell, at R, is 113 cm⁻¹, with 75% of its kinetic energy on Zn and 16% on O.", "A separate calculation of its harmonic spectrum, by frozen waves, found no imaginary mode at its own wavevectors.", "The remaining notes are on the crystal's structure and ground state.", "Another structure of this formula, one from the Materials Project in space group Pm-3m, lies 85 meV per atom below the crystal."]}, "run_times": {"this_property": ["Drawing of randomly displaced supercells: 1 s on 4 vCPUs (AMD EPYC).", "r²SCAN single point, 80 runs: from 7 s (32 atoms, 6 k-points) to 25 s (40 atoms, 12 k-points) on 4 vCPUs (AMD EPYC), summing to 19 min.", "r²SCAN single point, 2 runs (40 atoms, 16 k-points): 10 to 11 s each on 16 vCPUs (AMD EPYC).", "r²SCAN DFPT permittivity and Born charges with their ground state (8 atoms, 5×5×5 k-mesh, further k-points of its own for the field's response): 13 s on 4 vCPUs (AMD EPYC).", "phono3py and FourPhonon, phonon Boltzmann transport with three-phonon scattering and randomly sampled four-phonon processes, after a fit of force constants to given forces (8 atoms, 1,331 three-phonon q-points): 71 s on 16 vCPUs (Intel Xeon).", "Together these used 1.7 vCPU-hours."]}}